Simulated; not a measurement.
{"formula": "YW2Si2C", "space_group": "P4/mmm", "property": "Bader charges", "method": {"name": "r²SCAN, with Bader's analysis of the density", "program": "our DFT code", "known_error": "In our tests on over 100 crystals, our DFT code's and VASP's mean charges of an element differed by 0.01 e in the median, and by about 0.3 e at most, in perchlorates, where our DFT code's match a calculation with all the electrons."}, "notes": ["A Bader charge is not an oxidation state: in a salt it's usually smaller, and in an alloy it also counts how the atoms share the space.", "Our own script averages the atoms' charges, and gives any maximum of the density on a bond between two like atoms of a non-metal or metalloid to those atoms.", "Electrons between the atoms, as in an electride, count as an atom's unless the density has a maximum there.", "The values leave out spin–orbit coupling."], "values": {"mean_charges_e": {"Y": 1.78, "W": 0.62, "Si": -0.66, "C": -1.68}, "mean_basin_volumes_Å3": {"Y": 14.9, "W": 15.8, "Si": 17.9, "C": 11.1}}, "structure": {"cell": {"a": 4.197, "c": 5.312}, "sites": [["Y", "1a", 0, 0, 0], ["W", "2e", 0, 0.5, 0.5], ["Si", "2h", 0.5, 0.5, 0.2192], ["C", "1b", 0, 0, 0.5]], "relaxed_in": "r²SCAN", "starting_structure": "a calculated one from the Alexandria database"}, "ground_state": {"method": "r²SCAN", "program": "our DFT code", "energy_above_hull_meV_per_atom": 85, "magnetic_order": "none"}, "run_times": {"this_property": ["Our DFT code, r²SCAN single point with Bader charges (6 atoms, 972 k-points): 15 s on 4 vCPUs (AMD EPYC)."]}}